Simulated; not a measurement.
{"formula": "CuInTe2", "space_group": "I-42d", "property": "point defect", "of": {"defect": "Te vacancy"}, "method": {"name": "DD-RSH-CAM supercell at one k-point, with the atoms held where r²SCAN+rVV10 left them after a search in PBEsol, and corrected for its size", "program": "VASP 6.6.1, with our DFT code for the band gap and the permittivities, our DFT code for the step to the valence-band top, and pydefect 0.10.1 for the correction", "known_error": "Seven anion vacancies' levels were 0.2 eV from measured ones on average. Any check of this hybrid's levels against measurement, here or in the notes, used r²SCAN's step from the supercell's highest filled level to the valence-band top. None was repeated with the hybrid's own step, which is used here. That step is calculated in our DFT code, and is taken to be the same in VASP."}, "notes": ["Those differ slightly, which adds to the error of any difference between the runs, and can by itself fail a check.", "Only the nearest neighbours are listed, so longer bonds may be left out.", "The remaining notes are on the crystal's structure and ground state.", "The ground state's two gaps alone don't show whether spin–orbit coupling has inverted the bands.", "r²SCAN+rVV10 puts Cu's and Ag's filled d levels too high, so such a compound's gap is typically 0.6 to 1.1 eV too narrow, and can close.", "With spin–orbit coupling a gap in r²SCAN+rVV10 is usually too narrow, unless the bands are inverted, so it needn't be nearer the real one than the gap without."], "caution": "Some of these results are doubtful; see the notes after them.", "values": {"host_band_gap_eV": 1.34, "stable_charges": [0, -1, -2], "transition_levels": [{"charges": "0/-1", "above_valence_band_eV": 1.08, "below_conduction_band_eV": 0.26}, {"charges": "-1/-2", "above_valence_band_eV": 1.09, "below_conduction_band_eV": 0.25}]}, "structure": {"cell": {"a": 6.197, "c": 12.416}, "sites": [["Cu", "4a", 0, 0, 0], ["In", "4b", 0, 0, 0.5], ["Te", "8d", 0.2157, 0.25, 0.125]], "relaxed_in": "r²SCAN+rVV10", "starting_structure": "a measured one from the Crystallography Open Database"}, "ground_state": {"method": "r²SCAN+rVV10", "program": "our DFT code", "energy_above_hull_meV_per_atom": 0, "magnetic_order": "none"}, "notes_on_the_results": {"notes": ["Charges from +2 to −2 were calculated, in a supercell of 48 atoms whose images lie 11.6 Å apart. There, at one mean-value k-point, away from Γ, VASP relaxed 14 defect structures with PBEsol, and then, with r²SCAN+rVV10, the best at each charge that the defect held. A relaxation stops, often at its first step in the second functional, once it is predicted to gain under 4 meV more in the first or 8 meV in the second, and that gain is counted. One that runs out of steps may have up to 50 meV left. The size correction (after Kumagai and Oba) uses a static permittivity of 12.0 to 12.4 by axis, from our DFT code's perturbation theory with r²SCAN. That functional gives this crystal a direct gap of only 0.48 eV, so the permittivity is a rough one, from a coarse k-mesh that avoids the points of high symmetry.", "VASP then ran DD-RSH-CAM on four of the defect's structures and on the perfect cell, with the atoms held. Those are the states that were stable in r²SCAN or might become so, and the hybrid hasn't tested any other charge. The valence-band top is the perfect cell's highest level, moved by DD-RSH-CAM's own step from its k-point to the true top, and the gap of 1.3 eV is DD-RSH-CAM's by our DFT code. These values leave out spin–orbit coupling, which narrows the ground state's gap by 0.18 eV. The step from the perfect cell's highest filled level to the valence-band top is 0.40 eV, by two DD-RSH-CAM runs in our DFT code on r²SCAN+rVV10's structures: the perfect supercell at its one k-point, and the crystal's own cell on a k-mesh. Having only one k-point shifts that level, usually downwards through the exact exchange, and counting the step from it cancels that error. DD-RSH-CAM's share of exact exchange falls from 100% at short range to 8% at long range, which is the inverse of the crystal's electronic permittivity, and is half way between at 0.4 Å. In our tests DD-RSH-CAM gives Cu₂O its measured gap, but makes those of CuCl, CuBr and CuI 0.5 to 0.8 eV too wide.", "As the Fermi level rises through the gap, the defect's charge goes from 0 to −1, then −2. (0/−1) lies 1.08 eV above the valence-band top and 0.26 eV below the conduction-band bottom. (−1/−2) lies 1.09 eV above the valence-band top and 0.25 eV below the conduction-band bottom. No positive state was found to be stable in the gap (though the crossing (+2/0) lies only 0.12 eV inside the valence band).", "Counting from the valence-band top, the study from r²SCAN+rVV10's energies, in HSE06's gap of 1.0 eV, has (0/−1) at 0.81 eV; (−1/−2) at 0.93 eV. That puts (0/−1) 0.21 eV and (−1/−2) 0.09 eV below HSE06's conduction-band bottom.", "At a charge of 0, its 2 nearest Cu (at first 2.57 Å away) move about 0.55 Å outwards, and its 2 nearest In (at first 2.81 Å away) move about 0.6 Å inwards. At a charge of −1, with one unpaired electron and 65% of the atoms' spin on two In and two Te, its 2 nearest Cu (at first 2.57 Å away) move about 0.55 Å outwards, and its 2 nearest In (at first 2.81 Å away) move about 0.75 Å inwards. At a charge of −2, one In atom nearby moves 1.5 Å towards the site, and then has 1 Cu at 2.82 Å, 2 Te at 3.06 Å and 1 In at 3.33 Å, while one other In atom moves 1.3 Å towards the site.", "That near the conduction-band bottom, and at so high a charge, (−1/−2) may not lie in the gap at all, given the error of the correction for the cell's size.", "The charge −1 is stable by only 0.01 eV, which is within this method's error, so it may not be stable at all."]}, "run_times": {"this_property": ["Our DFT code, r²SCAN DFPT permittivity and Born charges with their ground state (8 atoms, 144 k-points, further k-points of its own for the field's response): 92 s on 16 vCPUs (AMD EPYC).", "Our DFT code, RPA@r²SCAN dielectric matrix at one q-point with its ground state (8 atoms, 4 k-points, 995 empty bands, 150 eV screening cutoff): 25 s on 16 vCPUs (AMD EPYC).", "Our DFT code, DD-RSH-CAM single point (8 atoms, 75 k-points): 66 s on 16 vCPUs (AMD EPYC).", "Our DFT code, DD-RSH-CAM's screened stand-in single point with band energies (8 atoms, 75 k-points, bands at 1 k-point): 84 s on 16 vCPUs (AMD EPYC).", "Our DFT code, r²SCAN single point, 2 runs (8 atoms): 7 s (36 k-points) and 10 s (144 k-points) on 4 vCPUs (AMD EPYC).", "Our DFT code, r²SCAN single point with band energies, 3 runs (8 atoms): from 9 s (75 k-points, bands at 4 k-points) to 18 s (5×5×5 k-mesh, bands at 61 k-points) on 4 vCPUs (AMD EPYC), summing to 38 s.", "Our DFT code, HSE06 single point with band energies (8 atoms, 75 k-points, bands at 1 k-point): 62 s on 16 vCPUs (AMD EPYC).", "Our DFT code, r²SCAN DFPT permittivity and Born charges with their ground state (8 atoms, 32 k-points): 6.4 min on 4 vCPUs (AMD EPYC).", "Our DFT code, r²SCAN DFPT Γ-point phonons with their ground state (8 atoms, 32 k-points): 18 min on 4 vCPUs (AMD EPYC).", "pydefect, finite-size charge corrections, 16 runs: 2 to 3 s each on 4 vCPUs (AMD EPYC), summing to 36 s.", "Our DFT code, DD-RSH-CAM single point of the perfect supercell for the step to the valence-band top (48 atoms, 1 k-point): 48 s on 16 vCPUs (Intel Xeon).", "Our DFT code, DD-RSH-CAM single point with band edges for the step to the valence-band top (8 atoms, 100 k-points): 56 s on 16 vCPUs (Intel Xeon).", "Its runs, timed or not, include those on the perfect crystal, and the semilocal search for the defect's structures."]}}